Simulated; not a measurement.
{"formula": "C15H18O3", "space_group": "C2", "property": "orbital make-up of the electronic states", "method": {"name": "r²SCAN+rVV10, with Löwdin's projections of the states", "program": "our DFT code", "known_error": "In our tests on 61 crystals, our DFT code and VASP agreed within 0.05 eV on a centre and 1 point on a share nine times in ten, but another choice of orbitals often changes a share by 10 to 60% of itself, and typically moves a centre by 0.1 eV, or by 0.3 for an early metal's d and 0.7 for a metal's p."}, "notes": ["Our DFT code projects the states on free atoms' orbitals, made orthogonal by Löwdin's method, and our own script averages over energy, so counts and shares are approximate.", "A shell's centre is the mean energy of the middle 80% of its filled states, over all its element's atoms, and its marks are the means around their 10% and 90% points. Its count includes its share of the bonds, so a formally empty shell has one too.", "What a shell has below the lowest energy that is counted, as in the 2s bands of N, O and F, is left out, so its count can be short.", "Energies are from the valence-band top, and states are counted down to −12 eV. A shell may have gaps between its marks, so its centre is a mean and needn't be a level. Weight in a distant band can pull a mark far out, and the centre too.", "The shares of the highest filled and the lowest empty state are means over any states that are degenerate with them. Those within 0.3 eV can differ, since a flatter band nearby can outweigh that state.", "The rest of the states lies in shells that aren't named, such as most elements' outer s, or in no orbital, as between the atoms.", "The remaining notes are on the crystal's structure and ground state.", "In a crystal of molecules, the gap in r²SCAN+rVV10 was typically 35 to 45% narrower than by G₀W₀ in our tests."], "structure": {"cell": {"a": 15.551, "b": 7.185, "c": 10.956, "beta": 103.61}, "sites": [["C", "4c", 0.0286, 0, 0.1848], ["C", "4c", 0.0396, 0.7676, 0.3582], ["C", "4c", 0.0563, 0.8027, 0.2265], ["C", "4c", 0.1209, 0.3537, 0.005], ["C", "4c", 0.1272, 0.8023, 0.445], ["C", "4c", 0.1329, 0.3916, 0.7271], ["C", "4c", 0.1425, 0.3663, 0.5956], ["C", "4c", 0.1573, 0.7692, 0.2473], ["C", "4c", 0.1926, 0.3254, 0.961], ["C", "4c", 0.1942, 0.808, 0.3862], ["C", "4c", 0.1981, 0.3306, 0.406], ["C", "4c", 0.2023, 0.2997, 0.8293], ["C", "4c", 0.2036, 0.8699, 0.1609], ["C", "4c", 0.2133, 0.3341, 0.547], ["C", "4c", 0.2172, 0.8248, 0.9568], ["H", "4c", 0.0137, 0.8551, 0.6237], ["H", "4c", 0.0187, 0.6227, 0.3645], ["H", "4c", 0.0428, 0.0139, 0.8255], ["H", "4c", 0.0396, 0.7249, 0.9167], ["H", "4c", 0.0441, 0.0334, 0.0953], ["H", "4c", 0.0621, 0.0997, 0.2553], ["H", "4c", 0.0556, 0.365, 0.9432], ["H", "4c", 0.0677, 0.3385, 0.7323], ["H", "4c", 0.0806, 0.387, 0.5261], ["H", "4c", 0.1268, 0.372, 0.1048], ["H", "4c", 0.1356, 0.8153, 0.5455], ["H", "4c", 0.1309, 0.5409, 0.7479], ["H", "4c", 0.129, 0.3598, 0.3615], ["H", "4c", 0.1649, 0.62, 0.2308], ["H", "4c", 0.2024, 0.1493, 0.8103], ["H", "4c", 0.2034, 0.0213, 0.1737], ["H", "4c", 0.2162, 0.1955, 0.3734], ["H", "4c", 0.2389, 0.4345, 0.3737], ["O", "4c", 0.0128, 0.67, 0.1365], ["O", "4c", 0.1578, 0.8352, 0.0292], ["O", "4c", 0.1939, 0.8175, 0.8434]], "relaxed_in": "r²SCAN+rVV10", "starting_structure": "a measured one from the Crystallography Open Database"}, "values": {"filled_shells": {"C 2p": {"electrons_per_atom": 2.7, "centre_eV": -5.14, "lower_mark_eV": -8.9, "upper_mark_eV": -1.8}, "H 1s": {"electrons_per_atom": 0.7, "centre_eV": -5.52, "lower_mark_eV": -9.5, "upper_mark_eV": -2.7}, "O 2p": {"electrons_per_atom": 4.5, "centre_eV": -4.49, "lower_mark_eV": -8.6, "upper_mark_eV": -1.6}}, "shares_within_0.3_eV_of_the_valence_band_top_percent": {"C 2p": 88, "H 1s": 11, "the rest": 1}, "shares_within_0.3_eV_of_the_conduction_band_bottom_percent": {"C 2p": 73, "O 2p": 19, "H 1s": 3, "the rest": 5}, "shares_of_the_highest_filled_state_percent": {"C 2p": 88, "H 1s": 10, "the rest": 1}, "shares_of_the_lowest_empty_state_percent": {"C 2p": 72, "O 2p": 19, "H 1s": 4, "the rest": 5}}, "ground_state": {"method": "r²SCAN+rVV10", "program": "our DFT code", "energy_above_hull_meV_per_atom": 182, "magnetic_order": "none"}, "run_times": {"this_property": ["Our DFT code, r²SCAN+rVV10 single point with density of states (72 atoms, 48 k-points, 486-point k-mesh for the density of states): 5.9 min on 16 vCPUs (Intel Xeon)."]}}